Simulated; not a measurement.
{"formula": "C2H10N2O6P2Zn2", "space_group": "P2_1/c", "property": "point defect", "of": {"defect": "S on O's site", "site": ["O", "4e", 0.0101, 0.6658, 0.4998]}, "method": {"name": "r²SCAN+rVV10 supercell at one k-point, searched from several starting structures in PBEsol, relaxed in VASP, given its energies by single points in our DFT code, corrected for its size, and set against HSE06's band edges", "program": "VASP 6.6.1 for the supercells' structures, with our DFT code for their energies, our DFT code for the band edges and the permittivity, and pydefect 0.10.1 for the correction", "known_error": "This sort of defect wasn't checked systematically, but donors' levels deeper than 0.1 eV were 0.4 eV from measured ones on average, and anion vacancies' 0.6 eV, and localised holes were up to 0.8 eV too deep; formation energies were 0.5 eV off for Schottky and Frenkel pairs, nearly all in halides, and a like calculation of neutral oxygen vacancies was 0.8 eV off. All those tests but the oxygen vacancies' had VASP's energies for the supercells, and not our DFT code's. The cells weren't relaxed again in our DFT code, which would usually change the energies only slightly. A capture's relaxation and emission peak are more sensitive to that."}, "notes": ["Charges from +2 to −2 were calculated, in a supercell of 96 atoms whose images lie 8.5 Å apart. There, at one mean-value k-point, away from Γ, VASP relaxed 19 defect structures with PBEsol, and then, with r²SCAN+rVV10, the best at each charge that the defect held. A relaxation stops, often at its first step in the second functional, once it is predicted to gain under 4 meV more in the first or 8 meV in the second, and that gain is counted. One that runs out of steps may have up to 50 meV left. The size correction (after Kumagai and Oba) uses a static permittivity of 4.1 to 5.3 by axis. Of three sites it is on the one that is lowest at a charge of 0, by 0.03 and 0.07 eV in PBEsol. Its other charges were started only there, and on another site its levels may differ.", "An electron that might trap itself beside it wasn't sought. Only the nearest neighbours are listed, so longer bonds may be left out. HSE06 often makes so wide a gap too narrow, by a few tenths of an eV or, in the widest, by over 2 eV, so levels may lie further from one edge or both than is given, and one just inside the true gap may be missed. The edges' error also passes into the formation energies of charged states, and of those with a shallow or localised carrier.", "The remaining notes are on the crystal's structure and ground state.", "The gap in r²SCAN+rVV10 is typically 20 to 30% too narrow, by our tests."], "caution": "Some of these results are doubtful; see the notes after them.", "structure": {"cell": {"a": 5.862, "b": 10.889, "c": 8.49, "beta": 118.88}, "sites": [["N", "4e", 0.1849, 0.1095, 0.4292], ["H", "4e", 0.0888, 0.1873, 0.4328], ["H", "4e", 0.1505, -0.0002, 0.7054], ["H", "4e", 0.141, 0.5818, 0.9278], ["H", "4e", 0.3524, 0.1076, 0.5506], ["H", "4e", 0.3836, 0.6423, 0.463], ["Zn", "4e", 0.276, 0.1203, 0.2317], ["C", "4e", 0.0305, 0.0005, 0.4224], ["P", "4e", 0.3071, 0.6541, 0.5958], ["O", "4e", 0.0101, 0.6658, 0.4998], ["O", "4e", 0.4042, 0.5404, 0.7151], ["O", "4e", 0.433, 0.7304, 0.2047]], "relaxed_in": "r²SCAN+rVV10", "starting_structure": "a measured one from the Crystallography Open Database"}, "values": {"host_band_gap_eV": 7.09, "stable_charges": [1, 0, -2], "transition_levels": [{"charges": "+1/0", "above_valence_band_eV": 1.15, "below_conduction_band_eV": 5.95, "kind": "hole localised at the defect"}, {"charges": "0/-2", "above_valence_band_eV": 5.37, "below_conduction_band_eV": 1.72}], "formation_energy_with_fermi_level_at_valence_band_top_eV": {"+1": 1.67, "0": 2.82, "-1": 8.73, "-2": 13.56}, "formation_energy_with_fermi_level_in_mid_gap_eV": 2.82, "growth_for_these_energies": {"chemical_potentials_from_elements_at_0_K_eV": {"S": -3.13, "O": -3.3}, "in_equilibrium_with": ["the phases into which the crystal would decompose, in its place", "elemental C", "solid CH₄ from the Materials Project", "solid ZnP₂ from the Materials Project", "solid Zn₄P₆ON₁₂ from the Materials Project", "solid NH₄ZnPO₄", "solid NH₄Zn₄(NH₃)(PO₄)₃ from the Materials Project", "solid Zn₄P₆N₁₂S from the Materials Project"]}, "unpaired_electrons": {"+1": 1, "0": 0, "-2": 0}, "capture_of_a_carrier": {"charge_before": 1, "captures": "electron", "zero_phonon_line_eV": 5.95, "relaxation_energy_eV": 0.84, "mean_phonon_energy_meV": 83, "huang_rhys_factor": null, "classical_barrier_to_nonradiative_capture_eV": 7.71, "emission_peak_if_radiative_eV": 5.1, "emission_width_at_300_K_eV": 0.65}}, "ground_state": {"method": "r²SCAN+rVV10", "program": "our DFT code", "energy_above_hull_meV_per_atom": 76, "magnetic_order": "none"}, "notes_on_the_results": {"notes": ["Aligned by the mean electrostatic potential, HSE06's valence-band top lies 0.79 eV below r²SCAN+rVV10's, and its conduction-band bottom 0.53 eV above r²SCAN+rVV10's, whose gap is 5.77 eV with the supercell's settings. Unless it is said below, a deep level stays put while those edges move, so its depth changes by that edge's shift.", "The formation energies and levels are from single points in our DFT code with r²SCAN+rVV10, at the same k-point, on the structures that VASP relaxed: the perfect cell's and the defect's at charges of +1, 0, −1 and −2, and also as the trapped hole distorts it. The elements' energies are our DFT code's too, as the chemical potentials are. The structures, the spins, the orbitals that decide which states count and the relaxation that follows a capture are VASP's. So are r²SCAN's own gap and band edges above, and the energy by which the perfect crystal traps a carrier, which therefore compares only roughly with the energies here.", "At the level (+1/0) the hole is localised on a single S (one with 1 P and 1 Zn neighbours). Its energy is taken from the orbital that it empties, in the distorted cell with that orbital filled, since r²SCAN would spread it out, and moves with the valence-band top from r²SCAN to HSE06. The level (0/−2) takes more than one electron at once (negative U), and there the charge −1 lies 0.54 eV higher.", "At a charge of 0, it has 1 P at 2.01 Å, 1 H at 2.15 Å and 1 Zn at 2.27 Å, where O had 1 P at 1.53 Å, 1 H at 1.88 Å and 1 Zn at 1.93 Å, and lies 0.8 Å off the site. At a charge of −2, it has 2 Zn at 2.17 to 2.29 Å and 3 H at 2.29 to 2.55 Å, where O had 1 P at 1.53 Å, 1 H at 1.88 Å and 1 Zn at 1.93 Å (of which 1 P is now 3.29 Å away), and lies 1.6 Å off the site, and one H atom has moved 1.4 Å away from the defect's site. At a charge of +1 the defect has the localised hole. 68% of its orbital is on one S, with 9% on one O nearby. The S's bond to P, of 2.01 Å, lengthens by 0.07 Å, and its bond to Zn, of 2.27 Å, lengthens by 0.09 Å.", "By these energies the crystal can't form from H₂, N₂ and O₂ at 1000 K and 1 bar (−0.71 eV for H, −1.03 eV for N and −1.10 eV for O), so, of the growths that its competing phases allow, the one that needs the least of those gases is taken, whether or not it is the best. These energies put the crystal 76 meV per atom above its competing phases of other formulas, so it is taken as level with them, which narrows the chemical potentials' range or fixes them.", "At a charge of +1 the defect can capture an electron from the conduction-band bottom, which frees 5.95 eV. The atoms then move, by 3.4 amu^½ Å in mass-weighted distance, and give 0.84 eV to phonons, so the emission peaks at 5.10 eV. Of that relaxation, 0.34 eV is the correction for the cell's size, mostly for the ions' polarisation beyond it. The motion and its forces are only those within the cell. By the forces that set off that motion, the phonons' mean energy is 83 meV, and so the Huang–Rhys factor is 10. That makes the band 0.62 eV wide at half its height in the cold, and 0.65 eV at 300 K. The two states' parabolas cross 7.7 eV up, which is the classical barrier to capture without light. Any error in HSE06's gap passes into these energies. Stiff modes rule the phonons' mean energy, and far softer ones the atoms' motion, so that Huang–Rhys factor can't be trusted. The electron is taken from its band's edge, though by this method it first traps itself in this crystal, by 0.94 eV, which would lower the zero-phonon line by as much. In our tests in GaN, this method's emission peaks were 0.15 to 0.9 eV too low.", "At a charge of −2 at least one starting structure didn't settle, or rearranged the whole cell, and is left out.", "By this method a hole also traps itself in the perfect crystal, by 0.74 eV, so no more than the rest of its depth binds it to the defect.", "With the Fermi level less than 0.31 eV below the conduction-band bottom its energy is below zero, so it would form until it had pushed the Fermi level back. No growth is in equilibrium with so unstable a crystal. Its own atoms' chemical potentials are on average 0.08 eV higher than those that are used, and one element's may be many times that, which would shift the formation energies, but not the levels. The supercell's shape and volume were held, and the strain around this S reaches its images, so the formation energies may be too high or too low."]}, "run_times": {"this_property": ["Our DFT code, r²SCAN single point, 2 runs (48 atoms): 8 s (24 k-points) and 17 s (80 k-points) on 16 vCPUs (AMD EPYC).", "Our DFT code, r²SCAN single point with band energies, 2 runs (48 atoms, 24 k-points): 10 s (bands at 17 k-points) and 23 s (bands at 79 k-points) on 16 vCPUs (AMD EPYC).", "Our DFT code, HSE06 single point with band energies (48 atoms, 12 k-points, bands at 2 k-points): 3.9 min on 16 vCPUs (Intel Xeon).", "Our DFT code, r²SCAN single point with band energies (48 atoms, 40 k-points, bands at 4 k-points): 18 s on 16 vCPUs (Intel Xeon).", "Our DFT code, r²SCAN DFPT Γ-point phonons, permittivity and Born charges with their ground state (48 atoms, 24 k-points, further k-points of its own for the field's response): 2.9 min on 16 vCPUs (Intel Xeon).", "pydefect, finite-size charge corrections, 34 runs: 2 to 9 s each on 4 vCPUs, summing to 2.4 min.", "Our DFT code, r²SCAN+rVV10 single point, 6 runs (96 atoms, 1 k-point): from 23 s to 43 s (spin-polarised, charged cell) on 4 vCPUs (Intel Xeon), summing to 3.1 min.", "Our DFT code, r²SCAN+rVV10 single point with band energies, 2 runs (48 atoms, 40 k-points): 54 s (bands at 12 k-points) and 79 s (bands at 4 k-points) on 4 vCPUs (Intel Xeon).", "Its runs, timed or not, include those on the perfect crystal, and any on an element, but not those behind its hull of competing phases."]}}